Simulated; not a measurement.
{"formula": "CaSb10O10S6", "space_group": "C2/c", "property": "point defect", "of": {"defect": "S vacancy", "site": ["S", "8f", 0.2043, 0.4836, 0.9742]}, "method": {"name": "HSE06 supercell at one k-point, with the atoms held where r²SCAN left them after a search in PBEsol, and corrected for its size", "program": "VASP 6.6.1, with our DFT code for the band gap and the permittivities, and pydefect 0.10.1 for the correction", "known_error": "Seven anion vacancies' levels were 0.5 eV from measured ones on average."}, "notes": ["Only the nearest neighbours are listed, so longer bonds may be left out.", "The remaining notes are on the crystal's structure and ground state.", "The gap in r²SCAN is typically 20 to 30% too narrow, by our tests."], "caution": "Some of these results are doubtful; see the notes after them.", "values": {"host_band_gap_eV": 2.5, "stable_charges": [2, 0], "further_charges_may_be_stable": true, "transition_levels": [{"charges": "+2/0", "above_valence_band_eV": 1.19, "below_conduction_band_eV": 1.32}]}, "structure": {"cell": {"a": 25.599, "b": 5.721, "c": 17.142, "beta": 117.58}, "sites": [["Ca", "4e", 0, 0.0513, 0.25], ["Sb", "8f", 0.0484, 0.4932, 0.9096], ["Sb", "8f", 0.0601, 0.056, 0.0836], ["Sb", "8f", 0.097, 0.3885, 0.7501], ["Sb", "8f", 0.1638, 0.1131, 0.4503], ["Sb", "8f", 0.2261, 0.4095, 0.1324], ["O", "8f", 0.0242, 0.1698, 0.4815], ["O", "8f", 0.0298, 0.3844, 0.1796], ["O", "8f", 0.0438, 0.1439, 0.6637], ["O", "8f", 0.0615, 0.2808, 0.8251], ["O", "8f", 0.0824, 0.2451, 0.3717], ["S", "8f", 0.1723, 0.0722, 0.3119], ["S", "8f", 0.1751, 0.2533, 0.6417], ["S", "8f", 0.2043, 0.4836, 0.9742]], "relaxed_in": "r²SCAN", "starting_structure": "a measured one from the Crystallography Open Database"}, "ground_state": {"method": "r²SCAN", "program": "our DFT code", "energy_above_hull_meV_per_atom": 0, "magnetic_order": "none"}, "notes_on_the_results": {"notes": ["The perfect crystal gains by a distortion that a defect or a carrier set off in another calculation, so it is probably unstable at 0 K, and these numbers are for the undistorted form.", "Charges from +2 to 0 were calculated, in a supercell of 108 atoms whose images lie 11.4 Å apart. There, at one mean-value k-point, away from Γ, VASP relaxed ten defect structures with PBEsol, and then, with r²SCAN, the best at each charge that the defect held. A relaxation stops, often at its first step in the second functional, once it is predicted to gain under 4 meV more in the first or 8 meV in the second, and that gain is counted. One that runs out of steps may have up to 50 meV left. The size correction (after Kumagai and Oba) uses a static permittivity taken as 15 to 26 by axis. In our DFT code's perturbation theory with r²SCAN a polar vibration is too near zero in frequency to fix the permittivity, and that vibration is taken as real and very soft. Of two sites it is on the one that is lowest at a charge of +2, by 0.10 eV in PBEsol. Its other charges were started only there, and on another site its levels may differ.", "VASP then ran HSE06 on three of the defect's structures and on the perfect cell, with the atoms held. Those are the states that were stable in r²SCAN or might become so, and the hybrid hasn't tested any other charge. The valence-band top is the perfect cell's highest level, moved by r²SCAN's step from its k-point to the true top, and the gap of 2.5 eV is HSE06's by our DFT code. These values leave out spin–orbit coupling, which narrows the ground state's gap by 0.04 eV.", "As the Fermi level rises through the gap, the defect's charge seems to go from +2 to 0. (+2/0) lies 1.19 eV above the valence-band top and 1.32 eV below the conduction-band bottom. It takes more than one electron at once (negative U), and there the charge +1 lies 0.36 eV higher. No negative state was found to be stable in the gap.", "Counting from the valence-band top, the study from r²SCAN's energies, in the same gap, has (+2/0) at 1.14 eV.", "At a charge of +2, one Sb atom nearby moves 1.0 Å away from the site, and then has 2 O at 2.01 to 2.05 Å and 1 S at 2.46 Å, while one other Sb atom moves 0.5 Å away from the site. At a charge of 0, its 2 nearest Sb (at first 2.48 to 2.54 Å away) move by 0.1 to 0.7 Å inwards.", "No run was made at a negative charge, since the search stops where PBEsol shows no level of the defect's own for more electrons, so such a state isn't ruled out.", "The study in r²SCAN has these doubts, which the hybrid hasn't tested. A separate search, for the crystal's doping limits, found this defect lower, with a formation energy at the valence-band top of 2.85 eV at a charge of −1 and 4.61 eV at −2, though perhaps on another site. So a stable charge or a level may be missing or wrong here.", "HSE06 often makes so wide a gap too narrow, by a few tenths of an eV or, in the widest, by over 2 eV, so levels may lie further from one edge or both than is given, and one just inside the true gap may be missed."]}, "run_times": {"this_property": ["Our DFT code, HSE06 single point with band energies (54 atoms, 5 k-points, bands at 4 k-points): 12 min on 32 vCPUs (AMD EPYC).", "Our DFT code, r²SCAN single point with band energies (54 atoms, 24 k-points, bands at 4 k-points): 27 s on 16 vCPUs (AMD EPYC).", "Our DFT code, r²SCAN DFPT Γ-point phonons, permittivity and Born charges with their ground state (54 atoms, 24 k-points, further k-points of its own for the field's response): 15 min on 16 vCPUs (AMD EPYC).", "Our DFT code, r²SCAN DFPT Γ-point phonons with their ground state (54 atoms, 60 k-points): 40 min on 16 vCPUs (AMD EPYC).", "pydefect, finite-size charge corrections, 10 runs: 2 to 4 s each on 4 vCPUs, summing to 30 s.", "Its runs, timed or not, include those on the perfect crystal, and the semilocal search for the defect's structures."]}}